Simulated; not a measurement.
{"formula": "CoPt2S4", "space_group": "Imma", "property": "relaxed structure and formation energy", "method": {"name": "r²SCAN", "program": "dft", "known_error": "On compounds other than oxides and halides in our tests, it missed measured formation enthalpies by 0.06 eV per atom and volumes by 1.6% on average. Its competing phases and elements may have used any of our builds. Put on one zero, their energies agreed within 0.13 meV per atom in nine of ten, but about one magnetic run in fifty ended in another state."}, "notes": ["A learned potential took the relaxation's first steps, and DFT finished it. No distortion of lower symmetry was looked for, except any that an order of spins or orbitals brings, so the crystal may be unstable against one.", "The values with spin–orbit coupling rest on a further run, with no atom moved. All the others leave it out.", "The hull is built from a list of measured and predicted phases of these elements, in the same method. Most of those were relaxed by a learned potential and then loosely by DFT, which in a few left the potential's cell as it was.", "In our tests the cohesive energies of 22 transition metals missed by 0.4 eV per atom on average, and a compound carries its elements' errors in proportion.", "The states at the Fermi level are averaged over about 0.1 eV.", "A label such as Pt1 counts that element's sites, in the structure's order.", "The formation energy is relative to ferromagnetic fcc Co (lower in r²SCAN than its usual form), fcc Pt and orthorhombic S₈.", "Our list of phases has no other structure of this formula, so none was compared."], "structure": {"cell": {"a": 6.791, "b": 7.005, "c": 9.779}, "sites": [["Co", "4c", 0.25, 0.25, 0.25], ["Pt", "4a", 0, 0, 0], ["Pt", "4e", 0, 0.25, 0.6293], ["S", "8h", 0, 0.0317, 0.2441], ["S", "8i", 0.2353, 0.25, 0.019]], "relaxed_in": "r²SCAN", "before_relaxation": {"source": "a guess, made by putting other elements into another crystal's structure, and relaxing or resizing it with learned potentials", "space_group": "Imma", "cell": {"a": 6.826, "b": 6.98, "c": 9.774}, "sites": [["Co", "4c", 0.25, 0.25, 0.25], ["Pt", "4a", 0, 0, 0], ["Pt", "4e", 0, 0.25, 0.6317], ["S", "8h", 0, 0.033, 0.2436], ["S", "8i", 0.2351, 0.25, 0.0184]]}}, "values": {"formation_energy_eV_per_atom": -0.419, "energy_above_hull_meV_per_atom": 98, "cohesive_energy_eV_per_atom": 4.41, "band_gap_eV": 0.0, "states_at_fermi_level_per_eV_per_atom": 0.43, "unenhanced_sommerfeld_coefficient_mJ_per_K2_per_mol_of_atoms": 1.01, "density_g_per_cm3": 8.24, "volume_Å3_per_atom": 16.62, "magnetic_order": "none", "formation_energy_with_spin_orbit_eV_per_atom": -0.413, "band_gap_with_spin_orbit_eV": 0.0, "states_at_fermi_level_with_spin_orbit_per_eV_per_atom": 0.45, "dimensions_of_bonding": 3, "is_polar": false, "nearest_neighbours_Å": {"Co–S": 2.26, "Pt–S": 2.31}, "neighbours": {"Co": "6 S (2 at 2.26 and 4 at 2.29 Å) [CoS₆ octahedron, angles 84 to 96°]", "Pt1": "6 S (4 at 2.38 and 2 at 2.40 Å) [PtS₆ octahedron, angles 82 to 98°]", "Pt2": "4 S (2 at 2.31 and 2 at 2.33 Å) [PtS₄ tetrahedron, angles 102 to 116°]", "S1": "2 Co at 2.29 Å and 2 Pt at 2.33 and 2.40 Å", "S2": "1 Co at 2.26 Å and 3 Pt (1 at 2.31 and 2 at 2.38 Å)"}, "shortest_distances_of_other_pairs_Å": {"Co–Co": 3.4, "Co–Pt": 3.45, "Pt–Pt": 3.5}, "lowest_mixture_of_other_formulas": [{"formula": "PtS", "space_group": "P4_2/mmc", "share_of_atoms": 0.381, "formation_energy_eV_per_atom": -0.546, "structure_is_from": "the Materials Project"}, {"formula": "Co3S4", "space_group": "Fd-3m", "share_of_atoms": 0.333, "formation_energy_eV_per_atom": -0.541, "structure_is_from": "the Materials Project"}, {"formula": "PtS2", "space_group": "P-3m1", "share_of_atoms": 0.286, "formation_energy_eV_per_atom": -0.45, "structure_is_from": "the Materials Project"}], "energy_above_that_mixture_meV_per_atom": 98}, "notes_on_the_results": {"notes": ["Through its 6 S, Co shares edges with 2 Co and 4 Pt, and corners with 6 Pt. Through its 6 S, Pt1 shares edges with 4 Co and 2 Pt, and corners with 6 Pt (Pt–S–Pt 117 to 118°). Through its 4 S, Pt2 shares corners with 6 Co and 6 Pt (Pt–S–Pt 117 to 118°).", "The relaxed crystal is itself among the listed phases, one built by analogy with a form of Ni₂CoS₄.", "No lower state came from starting with parallel or opposed spins."]}, "run_times": {"relaxation_and_ground_state": ["The learned potential PET-OMat, first guess at the structure, which DFT may not use (14 atoms): 9 s on 4 vCPUs (Intel Xeon).", "r²SCAN single point, 12 runs (14 atoms): from 10 s (144 k-points, light settings) to 31 s (128 k-points, spin-polarised, light settings) on 4 vCPUs, summing to 3.7 min.", "r²SCAN single point, 17 runs: from 8 s (14 atoms, 384 k-points) to 51 s (28 atoms, 64 k-points, spin-polarised, light settings) on 16 vCPUs, summing to 7.0 min.", "r²SCAN relaxation (14 atoms, 192 k-points, 5 steps): 10 s on 16 vCPUs (AMD EPYC).", "r²SCAN single point with band energies (14 atoms, 192 k-points, bands at 176 k-points): 13 s on 16 vCPUs (AMD EPYC).", "r²SCAN single point with density of states (14 atoms, 75 k-points, 600-point k-mesh for the density of states): 8 s on 16 vCPUs (AMD EPYC).", "r²SCAN+SOC single point with density of states (14 atoms, 75 k-points, 600-point k-mesh for the density of states): 23 s on 16 vCPUs (AMD EPYC).", "Together these used 2.4 vCPU-hours."]}}